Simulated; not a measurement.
{"material": "amorphous SiO₂/largely crystalline HfO₂ with an oxide layer of 75% Tb and 25% Sc", "family": "dipole layers between amorphous silica and largely crystalline hafnia", "design": {"dopant": "Sc", "codopant": "Tb", "share": 75}, "added_cations_1e14_per_cm2": {"Sc": 1.81, "Tb": 5.44}, "method": "Learned potentials made this structure. NEP89 quenched the two films, and PET-MAD relaxed them, and then, with every mass set to 25 u, melted the middle of the stack at 5000 K, held it at 3200 K for 4.5 ps, cooled it to 1400 K in 9 ps and then to 100 K, and relaxed it. r²SCAN in our DFT code at 500 eV (PAW, Γ point, dipole correction) then relaxed it for up to 12 steps, towards 0.12 eV/Å. Atoms tagged 0 stayed where the potentials put them, and those tagged 2 moved as one body. The undoped stacks' and crystalline oxides' values were calculated beforehand in our DFT code, with the same PAW files. A threshold shift is the vacuum step of a blank, which is the same stack with a layer of HfO₂, less this stack's. The learned potential is poor for open 4f shells, so it melted Y in place of Tb, and only the DFT relaxation tells the two apart. There Tb is trivalent, with its 4f electrons held in the core, so their levels are left out of the gap.", "check_against_measurements": "This method missed its check: for six elements, differences between mean shifts were 0.32 V off, where 0.25 was allowed and predicting no change gives 0.44. That supports a large change's direction, and not its size. The other quantities are unchecked. Measured with Sc alone, in other stacks: −0.05 V for a whole film of its oxide, with fixed charge taken out (Adachi et al., ECS Transactions 11(4), 157, 2007). No measured shift was compared for Tb.", "limits": "There is no silicon channel, gate metal or fixed charge, and the layer was put at the interface by hand. The potentials have no explicit long-range electrostatics. PET-MAD's energies favour large dipoles more than r²SCAN's do, so it probably exaggerates differences between layers. The slab's free faces can set its gap. The melt's height is fixed by an assumed volume for each oxide, which the added thickness mostly repeats.", "note": "This is one small glass. Its step scatters from glass to glass by 0.6 to 1.2 V, depending on the layer, so only the mean of many is a prediction. A state's shares are as our DFT code divides it among the atoms, and another division would give other shares.", "caution": "Some of these results are doubtful; see the notes after them.", "zero_of_the_shifts": "The blank only adds HfO₂ to HfO₂, which should shift nothing, yet its vacuum step lies 0.26 ± 0.05 V from that of the stack with no layer, for an unknown cause. So the zero of these shifts is unsure by about that much, and those from the blank were mostly more negative than the measured ones. This layer's mean shift is negative from the blank and positive from the stack with no layer, so the calculation doesn't show which way it moves a threshold.", "threshold_shift_of_all_cells_V": {"mean": -0.254, "standard_error": 0.078, "cells": 127, "mean_from_the_stack_with_no_layer": 0.014}, "r2SCAN": {"vacuum_step_hafnia_less_silica_eV": -0.4, "slab_gap_eV": 4.274, "highest_filled_state_shares": {"O": 0.95, "Si": 0.01, "Hf": 0.02, "Sc": 0.01, "Tb": 0.01}, "lowest_empty_state_shares": {"O": 0.66, "Si": 0.32, "Hf": 0.0, "Sc": 0.0, "Tb": 0.02}, "threshold_shift_V": -1.16, "largest_force_left_eV_per_angstrom": 0.05, "dopants": {"Sc": {"effective_coordination_number": 5.01, "oxygen_bond_angstrom": 2.077, "share_of_its_oxygens_on_Si": 0.09, "share_of_its_oxygens_on_Hf": 0.73}, "Tb": {"effective_coordination_number": 5.14, "oxygen_bond_angstrom": 2.282, "share_of_its_oxygens_on_Si": 0.29, "share_of_its_oxygens_on_Hf": 0.62}}, "Si_O_Si_bridges": 45, "oxygens_on_one_Si": 6, "O_O_bonds": 0}, "structure_from_the_learned_potentials": {"cell_angstrom": [10.5, 10.5, 29.0], "elements": "O O Si O O O O Si Si O O Si O O O Si O O Si Si Si O O Si O O O Si O O Si Si O O O O O Si Si O O O Si Si O O Si O O Si O O O O O O O O O Si O Si Si O O O O Si Si O O Si O Hf O Hf O Hf Hf O O Hf Hf O O O O Hf O O O O O O O Hf O Hf O Hf O Hf O O Hf O O Hf O O O Hf O Hf O O O O O Hf O O O Hf O O O O Hf Hf O Hf Hf Hf O O O Hf O O O O O Hf O O Sc O Tb O Tb O O Tb O Tb O O O Tb Sc Tb O O", "tags": "01110100010100111001001000001100110001001010111011101010000110101111011111221112112122221122211211111212211122222222111112111212122112122221122211111111111111111111", "positions_angstrom": [[2.293, 9.936, 7.184], [7.644, 0.554, 10.165], [2.59, 5.755, 12.523], [3.072, 5.145, 11.051], [10.026, 10.475, 7.389], [9.138, 7.266, 11.809], [7.614, 9.796, 6.08], [3.198, 8.731, 6.589], [0.568, 2.601, 8.657], [4.423, 1.558, 12.475], [9.346, 1.275, 5.292], [3.742, 1.244, 11.071], [1.461, 1.271, 8.664], [9.196, 4.045, 5.423], [4.728, 5.1, 14.896], [6.756, 5.739, 9.68], [7.086, 7.588, 13.468], [6.15, 9.936, 8.236], [1.002, 10.329, 8.083], [7.634, 4.152, 11.148], [3.392, 6.002, 7.465], [3.493, 7.612, 7.742], [7.755, 5.1, 12.499], [0.441, 7.893, 5.789], [5.853, 1.203, 6.274], [0.282, 7.858, 7.43], [1.754, 5.787, 7.532], [6.083, 5.442, 6.731], [8.278, 5.046, 9.903], [4.85, 0.317, 10.3], [0.398, 6.431, 8.241], [9.341, 2.633, 6.212], [6.113, 4.408, 10.497], [3.556, 2.64, 10.248], [2.081, 8.043, 5.517], [0.166, 2.857, 7.115], [4.703, 9.292, 6.107], [3.027, 4.1, 9.779], [6.062, 10.117, 6.619], [10.09, 9.16, 5.208], [3.965, 2.454, 14.771], [6.029, 2.026, 8.735], [3.541, 4.006, 14.863], [9.2, 10.286, 5.984], [0.843, 9.521, 9.48], [1.457, 3.797, 9.325], [0.912, 10.143, 10.974], [9.614, 5.577, 7.645], [10.075, 0.55, 11.303], [4.886, 1.307, 14.022], [9.694, 2.328, 9.475], [6.267, 6.156, 8.174], [2.533, 4.542, 13.648], [4.55, 5.86, 6.264], [2.314, 0.418, 11.269], [10.116, 6.56, 5.277], [7.469, 5.895, 5.958], [5.995, 3.833, 6.735], [8.076, 2.392, 7.192], [6.178, 0.557, 9.415], [3.244, 7.096, 13.164], [9.087, 5.544, 6.068], [8.915, 1.48, 10.606], [3.85, 4.76, 8.435], [0.803, 8.707, 11.822], [1.006, 6.166, 12.271], [6.731, 6.945, 10.796], [0.176, 7.2, 11.361], [6.465, 2.39, 7.217], [8.241, 2.697, 11.522], [0.386, 6.743, 9.814], [7.617, 6.781, 12.197], [8.023, 4.571, 18.316], [8.108, 0.711, 19.722], [4.613, 0.477, 21.783], [8.105, 1.738, 23.362], [4.596, 9.641, 18.108], [1.124, 6.019, 19.653], [2.944, 3.323, 18.308], [6.351, 2.89, 23.791], [6.342, 1.759, 19.973], [6.383, 8.553, 18.212], [9.851, 4.324, 22.259], [6.563, 3.298, 16.476], [4.612, 5.726, 21.777], [9.858, 0.448, 23.736], [1.101, 0.482, 21.778], [4.607, 6.986, 23.359], [4.59, 10.272, 14.466], [6.455, 1.64, 14.33], [9.86, 8.139, 23.789], [8.108, 8.454, 21.976], [4.61, 8.453, 21.97], [6.31, 4.563, 20.174], [9.701, 9.278, 16.369], [4.606, 1.739, 23.362], [6.304, 9.763, 20.097], [4.642, 5.929, 19.676], [6.33, 7.091, 19.705], [6.366, 3.196, 18.559], [0.871, 7.177, 17.871], [1.102, 1.739, 23.36], [4.701, 4.58, 18.147], [1.102, 3.206, 21.969], [1.104, 6.99, 23.356], [2.815, 9.866, 20.105], [9.863, 4.603, 20.09], [9.791, 3.357, 18.356], [6.361, 0.448, 23.733], [4.604, 3.2, 21.967], [2.854, 5.697, 23.721], [9.858, 9.576, 22.262], [8.1, 5.732, 21.778], [2.853, 4.32, 22.256], [8.102, 3.205, 21.971], [1.096, 5.73, 21.776], [8.079, 2.018, 18.095], [2.935, 4.57, 20.073], [7.996, 9.929, 18.186], [9.851, 8.581, 18.363], [2.985, 7.062, 19.371], [2.855, 8.136, 23.787], [9.896, 1.856, 19.834], [4.545, 0.552, 19.627], [7.577, 5.651, 15.473], [6.355, 5.697, 23.735], [9.876, 7.128, 19.904], [6.355, 8.138, 23.792], [0.225, 0.508, 16.218], [6.36, 9.572, 22.264], [8.113, 0.481, 21.78], [1.117, 0.695, 19.611], [8.141, 6.015, 19.662], [6.353, 4.323, 22.261], [1.241, 10.479, 14.721], [9.852, 2.89, 23.789], [2.855, 0.447, 23.729], [8.106, 6.986, 23.363], [2.854, 2.888, 23.787], [1.128, 4.532, 18.287], [9.87, 9.811, 20.058], [1.107, 8.456, 21.965], [9.851, 5.698, 23.731], [2.858, 9.572, 22.262], [4.621, 2.029, 18.115], [9.855, 4.045, 16.344], [2.783, 8.541, 17.925], [0.041, 7.027, 14.906], [1.567, 8.418, 14.229], [6.705, 9.029, 16.064], [8.431, 7.621, 15.39], [5.295, 7.096, 17.214], [1.109, 9.871, 18.001], [4.909, 8.201, 14.949], [2.907, 8.115, 15.952], [8.138, 3.602, 15.025], [2.748, 1.882, 19.729], [2.675, 4.087, 16.259], [9.099, 1.464, 15.525], [7.215, 0.726, 16.212], [5.897, 5.303, 16.432], [0.915, 5.522, 16.225], [8.234, 7.351, 17.904], [0.931, 1.945, 17.734]]}, "structure_after_r2SCAN": {"cell_angstrom": [10.5, 10.5, 29.0], "elements": "O O Si O O O O Si Si O O Si O O O Si O O Si Si Si O O Si O O O Si O O Si Si O O O O O Si Si O O O Si Si O O Si O O Si O O O O O O O O O Si O Si Si O O O O Si Si O O Si O Hf O Hf O Hf Hf O O Hf Hf O O O O Hf O O O O O O O Hf O Hf O Hf O Hf O O Hf O O Hf O O O Hf O Hf O O O O O Hf O O O Hf O O O O Hf Hf O Hf Hf Hf O O O Hf O O O O O Hf O O Sc O Tb O Tb O O Tb O Tb O O O Tb Sc Tb O O", "tags": "01110100010100111001001000001100110001001010111011101010000110101111011111221112112122221122211211111212211122222222111112111212122112122221122211111111111111111111", "positions_angstrom": [[2.293, 9.936, 7.184], [7.593, 0.541, 10.173], [2.554, 5.773, 12.433], [3.101, 5.147, 10.995], [10.026, 10.475, 7.389], [9.091, 7.23, 11.805], [7.614, 9.796, 6.08], [3.198, 8.731, 6.589], [0.568, 2.601, 8.657], [4.5, 1.405, 12.296], [9.346, 1.275, 5.292], [3.684, 1.184, 10.962], [1.461, 1.271, 8.664], [9.196, 4.045, 5.423], [4.837, 5.109, 14.583], [6.744, 5.683, 9.647], [6.977, 7.508, 13.371], [6.15, 9.936, 8.236], [1.002, 10.329, 8.083], [7.616, 4.092, 11.082], [3.392, 6.002, 7.465], [3.493, 7.612, 7.742], [7.743, 5.048, 12.411], [0.441, 7.893, 5.789], [5.853, 1.203, 6.274], [0.282, 7.858, 7.43], [1.754, 5.787, 7.532], [6.083, 5.442, 6.731], [8.255, 4.973, 9.829], [4.732, 0.253, 10.128], [0.398, 6.431, 8.241], [9.341, 2.633, 6.212], [6.092, 4.352, 10.449], [3.509, 2.614, 10.206], [2.081, 8.043, 5.517], [0.166, 2.857, 7.115], [4.703, 9.292, 6.107], [3.015, 4.089, 9.758], [6.062, 10.117, 6.619], [10.09, 9.16, 5.208], [4.125, 2.494, 14.475], [6.029, 2.026, 8.735], [3.667, 4.014, 14.631], [9.2, 10.286, 5.984], [0.829, 9.509, 9.464], [1.436, 3.808, 9.315], [0.874, 10.095, 10.973], [9.614, 5.577, 7.645], [10.032, 0.496, 11.294], [5.103, 1.389, 13.789], [9.691, 2.277, 9.458], [6.267, 6.156, 8.174], [2.507, 4.561, 13.567], [4.55, 5.86, 6.264], [2.265, 0.39, 11.241], [10.116, 6.56, 5.277], [7.469, 5.895, 5.958], [5.995, 3.833, 6.735], [8.076, 2.392, 7.192], [6.14, 0.55, 9.402], [3.164, 7.126, 13.047], [9.087, 5.544, 6.068], [8.897, 1.436, 10.587], [3.85, 4.76, 8.435], [0.752, 8.661, 11.805], [0.962, 6.052, 12.137], [6.712, 6.901, 10.726], [0.129, 7.162, 11.352], [6.465, 2.39, 7.217], [8.262, 2.671, 11.496], [0.324, 6.767, 9.79], [7.566, 6.717, 12.13], [8.156, 4.446, 17.962], [8.263, 0.542, 19.38], [4.762, 0.295, 21.44], [8.254, 1.556, 23.019], [4.793, 9.518, 17.78], [1.275, 5.873, 19.32], [3.081, 3.171, 18.016], [6.5, 2.708, 23.448], [6.479, 1.593, 19.64], [6.583, 8.43, 17.877], [10.0, 4.142, 21.917], [6.665, 3.149, 16.154], [4.762, 5.544, 21.434], [10.007, 0.266, 23.393], [1.251, 0.3, 21.436], [4.756, 6.804, 23.016], [5.059, 10.445, 14.516], [6.663, 1.83, 13.885], [10.01, 7.957, 23.446], [8.258, 8.272, 21.633], [4.759, 8.271, 21.628], [6.467, 4.399, 19.845], [10.075, 9.059, 15.939], [4.755, 1.556, 23.019], [6.511, 9.597, 19.741], [4.792, 5.763, 19.376], [6.472, 6.916, 19.312], [6.509, 3.052, 18.242], [1.06, 7.038, 17.557], [1.252, 1.557, 23.018], [4.869, 4.459, 17.823], [1.251, 3.024, 21.626], [1.254, 6.807, 23.013], [2.967, 9.68, 19.732], [9.981, 4.454, 19.756], [9.911, 3.202, 18.044], [6.511, 0.266, 23.391], [4.754, 3.018, 21.624], [3.004, 5.515, 23.378], [10.007, 9.394, 21.92], [8.25, 5.55, 21.436], [3.003, 4.137, 21.914], [8.252, 3.023, 21.628], [1.246, 5.548, 21.433], [8.207, 1.881, 17.788], [3.083, 4.399, 19.738], [8.256, 9.778, 17.824], [10.035, 8.438, 18.034], [3.149, 6.901, 19.081], [3.004, 7.954, 23.444], [10.035, 1.706, 19.516], [4.707, 0.416, 19.288], [7.747, 5.469, 15.187], [6.505, 5.515, 23.392], [10.025, 6.983, 19.562], [6.504, 7.956, 23.45], [0.286, 0.46, 15.936], [6.51, 9.39, 21.922], [8.262, 0.299, 21.437], [1.255, 0.563, 19.308], [8.294, 5.86, 19.328], [6.503, 4.141, 21.918], [1.368, 10.584, 14.455], [10.002, 2.708, 23.446], [3.004, 0.265, 23.386], [8.256, 6.804, 23.02], [3.003, 2.706, 23.444], [1.243, 4.381, 17.984], [10.031, 9.65, 19.744], [1.257, 8.274, 21.622], [10.001, 5.516, 23.388], [3.008, 9.39, 21.919], [4.768, 1.886, 17.782], [10.01, 3.777, 16.02], [2.913, 8.474, 17.745], [0.092, 6.787, 14.637], [1.5, 8.412, 14.252], [6.905, 8.948, 15.811], [8.54, 7.464, 15.165], [5.501, 7.02, 16.776], [1.222, 9.77, 17.709], [5.03, 8.182, 14.783], [3.034, 8.189, 15.759], [8.259, 3.427, 14.643], [2.916, 1.709, 19.423], [2.865, 3.996, 16.048], [9.101, 1.25, 15.211], [7.116, 0.665, 15.844], [6.059, 5.175, 16.116], [1.02, 5.295, 15.889], [8.414, 7.207, 17.548], [1.088, 1.828, 17.444]]}, "notes_on_the_results": {"known_limit": "Where our DFT code holds a lanthanide's 4f shell in the core, it uses pslibrary's PAW files with an added f projector. That projector was set by agreement with VASP, so a repeat in VASP isn't wholly independent. "}, "run_times": ["melt and quench of 2 cells with the learned potential PET-MAD, 64 runs (164 atoms): 1,965 to 4,419 s each on 4 vCPUs (AMD EPYC, Intel Xeon).", "r²SCAN relaxation in our DFT code, 128 runs (164 atoms): 109 to 863 s each on 16 vCPUs (AMD EPYC, Intel Xeon).", "HSE06 single point in our DFT code, 4 runs (164 atoms): 542 to 845 s each on 16 vCPUs (AMD EPYC, Intel Xeon)."]}